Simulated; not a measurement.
{"formula": "Ta3TeI3Br4", "space_group": "P3m1", "property": "band gap", "method": {"name": "HSE06, without phonons or spin–orbit coupling, but for the values that name the coupling", "program": "dft", "known_error": "We have no test on such crystals, and in our tests on other compounds of early transition metals HSE06 was usually wider than the measured gap, mostly an edge of absorption, by 0.4 to 1.0 eV."}, "notes": ["The change that spin–orbit coupling makes to the gap is from HSE06 made self-consistent with it."], "structure": {"cell": {"a": 7.406, "c": 6.796}, "sites": [["Ta", "3d", 0.1314, 0.8686, 0], ["Te", "1a", 0, 0, 0.3097], ["I", "3d", 0.502, 0.498, 0.2282], ["Br", "1b", "1/3", "2/3", 0.8003], ["Br", "3d", 0.8339, 0.1661, 0.7534]], "relaxed_in": "r²SCAN+rVV10", "starting_structure": "a calculated one, made by putting other elements into a structure from the Materials Project or the Crystallography Open Database and relaxing it with the learned potential PET-OMat"}, "values": {"band_gap_eV": 1.44, "gap_type": "direct", "valence_top_at": "M", "conduction_bottom_at": "M", "least_direct_gap_eV": 1.44, "band_gap_with_spin_orbit_eV": 1.35, "gap_type_with_spin_orbit": "indirect, but nearly direct", "least_direct_gap_with_spin_orbit_eV": 1.37}, "ground_state": {"method": "r²SCAN+rVV10", "program": "dft", "energy_above_hull_meV_per_atom": 14, "band_gap_eV": 0.89, "band_gap_with_spin_orbit_eV": 0.85, "magnetic_order": "none"}, "run_times": {"this_property": ["HSE06 single point with band energies, 2 runs (11 atoms): 15 s (18 k-points, bands at 2 k-points) and 1.7 min (4×4×4 k-mesh, bands at 5 k-points) on 16 vCPUs.", "HSE06+SOC single point with band energies (11 atoms, 18 k-points, bands at 2 k-points): 2.5 min on 32 vCPUs (Intel Xeon).", "Together these used 1.9 vCPU-hours."]}}